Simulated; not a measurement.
{"formula": "Mg2Pt3Al", "space_group": "P-3m1", "property": "optical response and colour of a metal", "method": {"name": "r²SCAN", "program": "dft", "known_error": "In our tests on 21 metals, its reflectance near 633 nm missed the measured one by 4 percentage points in the median, but by 19 to 28 in copper, TiN and AuAl₂, and in an earlier test by 38 in VN."}, "notes": ["The spectrum is that of independent particles, without local fields or spin–orbit coupling. The free electrons' damping isn't calculated, but taken as 0.1 eV. The transitions between bands are smeared by 0.1 eV, and their lifetimes, which would smooth peaks and dips, are left out.", "A reflectance is a flat surface's at normal incidence, and the colour is that of its mirror reflection in daylight. They and ε are means over polarisations. The film is free-standing and has that mean ε, and the sunlight is AM1.5G. The sphere is far smaller than the wavelength, and a value for a range is a mean over photon energy. The dip is the lowest clear local minimum from 390 to 750 nm, and its place is only rough.", "The lowest plasmon is taken as the first energy at which ε₁ rises through zero with an ε₂ under 2, or under 5 if that zero is sharp. The strongest peak of energy loss can lie far higher. Over 8 eV ε₁ often grazes zero, so the plasmon can be many eV wide, and another zero could have counted. Its energy hasn't been tested against measurement."], "structure": {"cell": {"a": 4.395, "c": 5.39}, "sites": [["Mg", "2d", "1/3", "2/3", 0.1597], ["Pt", "1a", 0, 0, 0], ["Pt", "2d", "1/3", "2/3", 0.652], ["Al", "1b", 0, 0, 0.5]], "relaxed_in": "r²SCAN", "starting_structure": "a calculated one from the Alexandria database"}, "values": {"unscreened_plasma_energy_of_free_electrons_eV": 7.72, "least_unscreened_plasma_energy_over_polarisations_eV": 7.56, "polarisation_of_plasmon_and_onset": "none, as they are those of the mean ε", "lowest_plasmon_eV": 18.07, "interband_onset_eV": null, "reflectance_percent": {"450 nm": 59, "550 nm": 55, "633 nm": 63, "650 nm": 65}, "permittivity_at_633_nm": {"ε1": -8.0, "ε2": 11}, "dip_in_reflectance": {"wavelength_nm": 520, "reflectance_percent": 53}, "interband_ε2": {"0.5 eV": 41, "0.75 eV": 15, "1 eV": 7.4, "1.25 eV": 6.8, "1.5 eV": 8.4, "2 eV": 10, "3 eV": 8.1, "5 eV": 4.8}, "plasmonic_quality_−ε1/ε2_at_633_nm": 0.74, "colour_CIELAB": {"L*": 80, "a*": 5, "b*": -1, "C*": 5}, "sunlight_absorbed_by_an_opaque_piece_percent": 27, "daylight_through_a_10_nm_film_percent": 34, "width_of_hyperbolic_range_eV": 0.0, "absorption_of_a_small_sphere_in_water_um2_per_um3": {"400 to 700 nm": 24, "700 to 1350 nm": 3.8}, "mean_interband_ε2_from_800_to_2500_nm": 13}, "ground_state": {"method": "r²SCAN", "program": "dft", "energy_above_hull_meV_per_atom": 43, "magnetic_order": "none"}, "notes_on_the_results": {"notes": ["The free electrons' plasma energy is 7.72 eV (7.8 across c and 7.6 along c). The mean ε₁ first rises through zero at 4.88 eV, but with an ε₂ of 4.8 that is too damped to count as a plasmon. With such a loss a zero counts only if its width is under a fifth of its energy, and this one's width is more than that energy. The lowest zero that is sharp, or has little loss, is the plasmon at 18.07 eV.", "Up to 8 eV, the mean ε₂ of the transitions between bands has a local peak of 13 at 2.5 eV. It is already over 1 at 0.3 eV, the lowest energy that is looked at, so no onset is given. A clear window, in which it stays under 1 just above the plasmon, is looked for only where the plasmon lies under 5 eV.", "The absorption of a small sphere of it in water has no strong, clear peak between 0.5 and 5 eV, but rises to 69 μm² per μm³ by 5 eV. The sphere's plasmon needs ε₁ near −3.5 and a small ε₂.", "From 5.64 eV to 5.96 eV, ε₁ is negative for one polarisation and positive for another. But to count as hyperbolic it has to be larger in size than ε₂ in both, and no such range is 0.05 eV wide. Within that stretch it comes nearest at 5.84 eV, where ε is −0.05 + 4.7i across c and 0.09 + 4.9i along c.", "The remaining notes are on the crystal's structure and ground state.", "The crystal lies 43 meV per atom above another structure of this formula, one from Alexandria in space group Cmmm."]}, "run_times": {"this_property": ["r²SCAN single point with independent-particle optics (6 atoms, 800 k-points, 85 bands, k·p interpolation between the k-points): 1.8 min on 4 vCPUs (Intel Xeon)."]}}